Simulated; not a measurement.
{"formula": "Ba2BeP2", "space_group": "Ibam", "property": "electric field gradients and quadrupole couplings", "method": {"name": "r²SCAN+rVV10", "program": "dft", "known_error": "In our tests on 74 crystals, 83 quadrupole couplings of various elements lay typically 10% from the measured ones, and within 25% four times in five, though small ones can be far off."}, "notes": ["The gradients are for atoms at rest. Vzz is the tensor's principal value of largest size. A coupling is the size of eQVzz/h, for the isotope's tabulated quadrupole moment Q (Stone, IAEA, INDC(NDS)-0833, 2021)."], "caution": "The crystal's structure or ground state is in some doubt; see the notes after the results.", "structure": {"cell": {"a": 6.646, "b": 13.024, "c": 6.109}, "sites": [["Ba", "8j", 0.1952, 0.3609, 0], ["Be", "4a", 0, 0, 0.25], ["P", "8j", 0.1818, 0.0976, 0]], "relaxed_in": "r²SCAN+rVV10", "starting_structure": "a calculated one, made by putting other elements into a structure from the Materials Project or the Crystallography Open Database and relaxing it with the learned potential PET-OMat"}, "values": {"sites": {"Ba": {"Vzz_1e21_V_per_m2": -5.73, "asymmetry": 0.46, "Vzz_axis": "towards a neighbouring P", "isotope": "137Ba", "quadrupole_coupling_size_MHz": 32.7, "highest_NQR_line_MHz": 16.9}, "Be": {"Vzz_1e21_V_per_m2": -0.005, "asymmetry": 0.3, "isotope": "9Be", "quadrupole_coupling_size_MHz": 0.0067, "highest_NQR_line_MHz": 0.0034}, "P": {"Vzz_1e21_V_per_m2": -1.91, "asymmetry": 0.58}}}, "ground_state": {"method": "r²SCAN+rVV10", "program": "dft", "energy_above_hull_meV_per_atom": 0, "magnetic_order": "none"}, "notes_on_the_results": {"notes": ["The remaining notes are on the crystal's structure and ground state.", "At its size, the gap in r²SCAN+rVV10 is typically 20 to 40% too narrow, by our tests, and can be under half the real one."]}, "run_times": {"this_property": ["r²SCAN+rVV10 single point with electric field gradients (10 atoms, 147 k-points): 35 s on 4 vCPUs (Intel Xeon)."]}}